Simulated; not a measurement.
{"formula": "Nb2W3B2", "space_group": "C2/m", "property": "optical response and colour of a metal", "method": {"name": "r²SCAN", "program": "dft", "known_error": "In our tests on 21 metals, its reflectance near 633 nm missed the measured one by 4 percentage points in the median, but by 19 to 28 in copper, TiN and AuAl₂, and in an earlier test by 38 in VN."}, "notes": ["The spectrum is that of independent particles, without local fields or spin–orbit coupling. The free electrons' damping isn't calculated, but taken as 0.1 eV. The transitions between bands are smeared by 0.1 eV, and their lifetimes, which would smooth peaks and dips, are left out.", "A reflectance is a flat surface's at normal incidence, and the colour is that of its mirror reflection in daylight. They and ε are means over polarisations. The film is free-standing and has that mean ε, and the sunlight is AM1.5G. The sphere is far smaller than the wavelength, and a value for a range is a mean over photon energy.", "The lowest plasmon is taken as the first energy at which ε₁ rises through zero with an ε₂ under 2, or under 5 if that zero is sharp. The strongest peak of energy loss can lie far higher. Over 8 eV ε₁ often grazes zero, so the plasmon can be many eV wide, and another zero could have counted. Its energy hasn't been tested against measurement."], "values": {"unscreened_plasma_energy_of_free_electrons_eV": 3.77, "least_unscreened_plasma_energy_over_polarisations_eV": 3.56, "polarisation_of_plasmon_and_onset": "in the direction in which the crystal conducts best", "lowest_plasmon_eV": 23.71, "interband_onset_eV": null, "reflectance_percent": {"450 nm": 52, "550 nm": 54, "633 nm": 57, "650 nm": 58}, "permittivity_at_633_nm": {"ε1": 0.79, "ε2": 26}, "interband_ε2": {"0.5 eV": 60, "0.75 eV": 51, "1 eV": 47, "1.25 eV": 40, "1.5 eV": 34, "2 eV": 25, "3 eV": 20, "5 eV": 16}, "colour_CIELAB": {"L*": 79, "a*": 1, "b*": 3, "C*": 3}, "sunlight_absorbed_by_an_opaque_piece_percent": 41, "daylight_through_a_10_nm_film_percent": 19, "width_of_hyperbolic_range_eV": 0.0, "absorption_of_a_small_sphere_in_water_um2_per_um3": {"400 to 700 nm": 11, "700 to 1350 nm": 3.8}, "mean_interband_ε2_from_800_to_2500_nm": 45}, "structure": {"cell": {"a": 9.585, "b": 3.217, "c": 6.194, "beta": 97.13}, "sites": [["Nb", "4i", 0.3703, 0, 0.6381], ["W", "2a", 0, 0, 0], ["W", "4i", 0.3182, 0, 0.1604], ["B", "4i", 0.0598, 0, 0.6254]], "relaxed_in": "r²SCAN", "starting_structure": "a calculated one from the Alexandria database"}, "ground_state": {"method": "r²SCAN", "program": "dft", "energy_above_hull_meV_per_atom": 106, "magnetic_order": "none"}, "notes_on_the_results": {"notes": ["The free electrons' plasma energy is 3.77 eV (4.1 at 18° from c, 3.6 along b and 3.6 at 25° from a). The plasmon is given for light polarised in the direction in which the crystal conducts best. That polarisation's ε₁ first rises through zero at 0.69 eV, but with an ε₂ of 53 that is too damped to count as a plasmon. The lowest zero that is sharp, or has little loss, is the plasmon at 23.71 eV.", "For light polarised in the direction in which the crystal conducts best, the ε₂ of the transitions between bands is already over 1 at 0.3 eV, the lowest energy that is looked at, so no onset is given. A clear window, in which it stays under 1 just above the plasmon, is looked for only where the plasmon lies under 5 eV.", "At 633 nm, by axis, ε is −2.0 + 30i at 17° from a, 1.7 + 25i along b and 2.7 + 24i at 24° from c. Depending on the polarisation, the reflectance runs from 54 to 61%, a contrast of 7 points.", "The absorption of a small sphere of it in water has no strong, clear peak between 0.5 and 5 eV, but rises to 32 μm² per μm³ by 5 eV. The sphere's plasmon needs ε₁ near −3.5 and a small ε₂.", "From 0.53 eV to 2.18 eV, ε₁ is negative for one polarisation and positive for another, and that is the widest of several such stretches. But to count as hyperbolic it has to be larger in size than ε₂ in both, and no such range is 0.05 eV wide. Within that stretch it comes nearest at 0.61 eV, where ε is −15 + 54i along b and 15 + 54i perpendicular to the bc plane."]}, "run_times": {"this_property": ["r²SCAN single point with independent-particle optics (7 atoms, 588 k-points, 94 bands, k·p interpolation between the k-points): 2.3 min on 4 vCPUs (Intel Xeon)."]}}